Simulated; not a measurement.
{"formula": "Nb5VSn2", "space_group": "P-4m2", "property": "orbital make-up of the electronic states", "method": {"name": "r²SCAN, with Löwdin's projections of the states", "program": "our DFT code", "known_error": "In our tests on 61 crystals, our DFT code and VASP agreed within 0.05 eV on a centre and 1 point on a share nine times in ten, but another choice of orbitals often changes a share by 10 to 60% of itself, and typically moves a centre by 0.1 eV, or by 0.3 for an early metal's d and 0.7 for a metal's p."}, "notes": ["Our DFT code projects the states on free atoms' orbitals, made orthogonal by Löwdin's method, and our own script averages over energy, so counts and shares are approximate.", "A shell's centre is the mean energy of the middle 80% of its filled states, over all its element's atoms, and its marks are the means around their 10% and 90% points. Its count includes its share of the bonds, so a formally empty shell has one too.", "Energies are from the Fermi level, and states are counted down to −17 eV. A shell may have gaps between its marks, so its centre is a mean and needn't be a level. Weight in a distant band can pull a mark far out, and the centre too.", "Densities of states are of both spins, and are converged to about 5%, except beside narrow peaks and in dips. Those at the Fermi level are averaged over about 0.1 eV, so beside a steep edge they take in its tail.", "The rest of the states lies in shells that aren't named, such as most elements' outer s, or in no orbital, as between the atoms. Most metals' empty p shells aren't projected on, so their neighbours' counts and shares take in part of that weight.", "These states are calculated without spin–orbit coupling, which would split Sn 5p.", "The remaining notes are on the crystal's structure and ground state.", "r²SCAN can give a metal moments that are too large, or that the real one lacks, and can choose the wrong order."], "values": {"filled_shells": {"Nb 4d": {"electrons_per_atom": 4.3, "centre_eV": -1.87, "lower_mark_eV": -4.3, "upper_mark_eV": -0.4}, "V 3d": {"electrons_per_atom": 3.8, "centre_eV": -1.41, "lower_mark_eV": -3.1, "upper_mark_eV": -0.4}, "Sn 5s": {"electrons_per_atom": 1.2, "centre_eV": -8.4, "lower_mark_eV": -9.0, "upper_mark_eV": -5.8}, "Sn 5p": {"electrons_per_atom": 2.9, "centre_eV": -3.25, "lower_mark_eV": -4.8, "upper_mark_eV": -1.1}}, "states_at_the_fermi_level_per_eV_per_atom": 0.97, "mean_states_per_eV_per_atom_in_ranges_from_the_fermi_level": {"−1.5 to 0 eV": 1.04, "−0.3 to 0 eV": 1.05, "0 to 0.3 eV": 0.88, "0 to 1.5 eV": 0.61}, "shares_at_the_fermi_level_percent": {"Nb 4d": 72, "V 3d": 15, "Sn 5p": 5, "Sn 5s": 1, "the rest": 8}, "states_at_the_fermi_level_per_eV_per_atom_of_its_element": {"Nb 4d": 1.11, "V 3d": 1.16, "Sn 5s": 0.022, "Sn 5p": 0.2}}, "structure": {"cell": {"a": 5.251, "c": 5.297}, "sites": [["Nb", "1a", 0, 0, 0], ["Nb", "4k", 0.2478, 0.5, 0.2421], ["V", "1d", 0, 0, 0.5], ["Sn", "2g", 0, 0.5, 0.7424]], "relaxed_in": "r²SCAN", "starting_structure": "a calculated one from the Open Quantum Materials Database"}, "ground_state": {"method": "r²SCAN", "program": "our DFT code", "energy_above_hull_meV_per_atom": 17, "magnetic_order": "antiferromagnetic"}, "notes_on_the_results": {"notes": ["Within 1.5 eV of the Fermi level the density of states, per eV and atom and averaged over about 0.1 eV, is highest (1.44) at −0.75 eV. It stays above half of that from −0.97 to +0.23 eV. Within 1.5 eV of the Fermi level it is lowest (0.39) at +0.45 eV."]}, "run_times": {"this_property": ["Our DFT code, r²SCAN single point with density of states (16 atoms, 175 k-points, 1,053-point k-mesh for the density of states, spin-polarised): 81 s on 16 vCPUs (AMD EPYC)."]}}